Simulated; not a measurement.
{"formula": "Ta4CoB", "space_group": "P4/mcc", "property": "orbital make-up of the electronic states", "method": {"name": "r²SCAN, with Löwdin's projections of the states", "program": "our DFT code", "known_error": "In our tests on 61 crystals, our DFT code and VASP agreed within 0.05 eV on a centre and 1 point on a share nine times in ten, but another choice of orbitals often changes a share by 10 to 60% of itself, and typically moves a centre by 0.1 eV, or by 0.3 for an early metal's d and 0.7 for a metal's p."}, "notes": ["Our DFT code projects the states on free atoms' orbitals, made orthogonal by Löwdin's method, and our own script averages over energy, so counts and shares are approximate.", "A shell's centre is the mean energy of the middle 80% of its filled states, over all its element's atoms, and its marks are the means around their 10% and 90% points. Its count includes its share of the bonds, so a formally empty shell has one too.", "Energies are from the Fermi level, and states are counted down to −12 eV, or −17 for Ta 5d and B 2p. A shell may have gaps between its marks, so its centre is a mean and needn't be a level. Weight in a distant band can pull a mark far out, and the centre too.", "Densities of states are of both spins, and are converged to about 5%, except beside narrow peaks and in dips. Those at the Fermi level are averaged over about 0.1 eV, so beside a steep edge they take in its tail.", "The rest of the states lies in shells that aren't named, such as most elements' outer s, or in no orbital, as between the atoms. Most metals' empty p shells aren't projected on, so their neighbours' counts and shares take in part of that weight.", "These states are calculated without spin–orbit coupling, which would split Ta 5d.", "The remaining notes are on the crystal's structure and ground state.", "r²SCAN puts the magnetic metals Cr, Fe and Co too low in energy beside many of their compounds, so one that has been made can seem unstable, most of all where that element is among its competing phases."], "structure": {"cell": {"a": 5.934, "c": 4.93}, "sites": [["Ta", "8m", 0.1711, 0.3453, 0], ["Co", "2a", 0, 0, 0.25], ["B", "2c", 0.5, 0.5, 0.25]], "relaxed_in": "r²SCAN", "starting_structure": "a guess, made by putting other elements into a structure that a learned potential had relaxed, and scaling its cell"}, "values": {"filled_shells": {"Ta 5d": {"electrons_per_atom": 4.0, "centre_eV": -2.37, "lower_mark_eV": -5.0, "upper_mark_eV": -0.5}, "Co 3d": {"electrons_per_atom": 7.8, "centre_eV": -2.09, "lower_mark_eV": -3.6, "upper_mark_eV": -0.7}, "B 2p": {"electrons_per_atom": 2.6, "centre_eV": -3.3, "lower_mark_eV": -6.6, "upper_mark_eV": -1.0}}, "states_at_the_fermi_level_per_eV_per_atom": 0.65, "mean_states_per_eV_per_atom_in_ranges_from_the_fermi_level": {"−1.5 to 0 eV": 0.98, "−0.3 to 0 eV": 0.73, "0 to 0.3 eV": 0.58, "0 to 1.5 eV": 0.61}, "shares_at_the_fermi_level_percent": {"Ta 5d": 67, "Co 3d": 20, "B 2p": 3, "the rest": 11}, "states_at_the_fermi_level_per_eV_per_atom_of_its_element": {"Ta 5d": 0.65, "Co 3d": 0.76, "B 2p": 0.1}}, "ground_state": {"method": "r²SCAN", "program": "our DFT code", "energy_above_hull_meV_per_atom": 60, "magnetic_order": "none"}, "notes_on_the_results": {"notes": ["Within 1.5 eV of the Fermi level the density of states, per eV and atom and averaged over about 0.1 eV, is highest (1.41) at −0.95 eV. Within 1.5 eV of the Fermi level it is lowest (0.46) at the upper end of that range."]}, "run_times": {"this_property": ["Our DFT code, r²SCAN single point with density of states (12 atoms, 252 k-points, 1,573-point k-mesh for the density of states): 22 s on 16 vCPUs (Intel Xeon)."]}}